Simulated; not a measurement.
{"formula": "AgBePO4", "space_group": "I-4", "property": "spin–orbit splittings at the band edges", "method": {"name": "r²SCAN with spin–orbit coupling", "program": "dft", "known_error": "In our tests on 11 semiconductors with no atom heavier than tellurium, r²SCAN's split-off energies were typically 5% under the measured ones (in Carrier and Wei, arXiv:cond-mat/0403409), while its gaps are usually too narrow, and its spin splittings have had only one test against measurement (Sakano et al., arXiv:1205.3005)."}, "notes": ["The bands, and so the gap, were made self-consistent with spin–orbit coupling, with no atom moved.", "Coordinates of k are in the reciprocal axes of the conventional cell.", "The remaining notes are on the crystal's structure and ground state.", "r²SCAN puts Cu's and Ag's filled d levels too high, so such a compound's gap is typically 0.8 to 1.5 eV too narrow, and can close."], "caution": "The crystal's structure or ground state is in some doubt; see the notes after the results.", "structure": {"cell": {"a": 4.817, "c": 7.154}, "sites": [["Ag", "2a", 0, 0, 0], ["Be", "2b", 0, 0, 0.5], ["P", "2c", 0, 0.5, 0.25], ["O", "8g", 0.1077, 0.2593, 0.3715]], "relaxed_in": "r²SCAN", "starting_structure": "a calculated one from the Alexandria database"}, "values": {"r²SCAN_gap_without_the_coupling_eV": 3.18, "r²SCAN_gap_with_the_coupling_eV": 3.12, "valence_top_at": "near k = (0.13, 0.67, 0.01)", "conduction_bottom_at": "Γ", "valence_spin_splitting_meV": 59, "conduction_spin_splitting_meV": 0, "conduction_spin_splitting_coefficient_α_eV_Å": "under 0.05"}, "ground_state": {"method": "r²SCAN", "program": "dft", "energy_above_hull_meV_per_atom": 32, "magnetic_order": "none"}, "notes_on_the_results": {"notes": ["Without the coupling, neither edge is a threefold level that lies clear of the other bands, so no split-off energy is given.", "Spins at the valence edge: the band's two branches lie 59 meV apart. The edge is a valley away from the k-points at which time reversal makes them meet, so it has no linear coefficient. Of such points the band comes nearest to the edge at the zone-boundary point k = (0.5, 0, 0.5), 52 meV lower, near which its branches part by 2αk, with α of 0.12 eV Å roughly along [0 1 −2], 0.06 roughly along [1 −3 −1], and next to nothing at right angles to both.", "Spins at the conduction edge: the band's two branches lie within 1 meV of each other. Near Γ they have no splitting that is linear in k, or one with a coefficient under 0.05 eV Å. The fit gives about 0.006, which is too small to be resolved here.", "The remaining notes are on the crystal's structure and ground state.", "The crystal lies 32 meV per atom above another structure of this formula, in space group P2_1/c."]}, "run_times": {"this_property": ["r²SCAN+SOC single point with band energies (7 atoms, 5×5×5 k-mesh, with a search for the band edges over many further k-points): 7 s on 16 vCPUs (Intel Xeon)."]}}